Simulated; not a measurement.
{"formula": "Sc2SeS", "space_group": "R3m", "property": "surface energy and work function", "of": {"face": "(0 0 0 1)", "terminations": ["half a plane of Se, with Sc at 1.83 Å beneath it as cut", "half a plane of Se, with Sc at 1.76 Å beneath it as cut"]}, "method": {"name": "r²SCAN on a slab", "program": "dft", "known_error": "In our r²SCAN tests, work functions were 0.2 eV too low on average and up to 0.7 (37 faces of 16 crystals), and five elements' mean surface energies within 21% of measurement; compounds' are untested."}, "notes": ["The surface stress is rough: in our test on one face of a metal, it went from 0.8 to 1.9 N/m with the mesh and the thickness.", "The cut leaves half of one plane on each side, and a face that ends in a whole plane can have very different values.", "The cut breaks 25.5 Sc–Se (2.76 to 2.81 Å) and 8.5 Sc–Sc (3.59 Å) bonds per nm², for the two new faces together.", "The slab's two sides differ, so its energy and stress are their means, and any pair of numbers is in the order of the terminations.", "The slab is bare and stoichiometric. A learned potential (PET-OMat) chose its cut and starting positions, from which r²SCAN relaxed it, with its middle held. A reconstruction may have been missed, and no other thickness was tried."], "caution": "The crystal's structure or ground state is in some doubt; see the notes after the results.", "values": {"mean_surface_energy_J_per_m2": 1.25, "work_function_eV": [4.62, 4.74], "mean_tensile_surface_stress_averaged_over_directions_N_per_m": 0.4, "outer_atoms_move_out_from_slab_middle_A": [{"Se": -0.11}, {"Se": -0.04}]}, "structure": {"cell": {"a": 3.685, "c": 19.399}, "sites": [["Sc", "3a", 0, 0, 0], ["Sc", "3a", 0, 0, 0.1853], ["Se", "3a", 0, 0, 0.4241], ["S", "3a", 0, 0, 0.5951]], "relaxed_in": "r²SCAN", "starting_structure": "a calculated one from the Alexandria database", "slab": {"atoms": 16, "thickness_A": 12.9, "surface_cell": {"a": 3.69, "b": 6.38, "gamma": 90.0}}}, "ground_state": {"method": "r²SCAN", "program": "dft", "energy_above_hull_meV_per_atom": 39, "magnetic_order": "none"}, "notes_on_the_results": {"notes": ["Another cut of this face gives 1.48 J/m², as the mean of its two sides.", "The remaining notes are on the crystal's structure and ground state.", "The crystal lies 39 meV per atom above another structure of this formula, one built by analogy with a form of Sc₂CSe, in space group P6_3/mmc."]}, "run_times": {"this_property": ["The learned potential PET-OMat, first guess at the structure, which DFT may not use (4 atoms): 7 s on 4 vCPUs (Intel Xeon).", "The learned potential PET-OMat, screening and relaxations of candidate slabs, 4 runs (at most 112 atoms): from 27 s (1 face) to 56 s (12 faces) on 16 vCPUs, summing to 2.6 min.", "r²SCAN relaxation in a fixed cell, 4 runs (60 k-points, cell with vacuum): from 25 s (16 atoms, 5 steps) to 69 s (20 atoms, 5 steps) on 16 vCPUs (AMD EPYC), summing to 3.3 min.", "r²SCAN relaxation in a fixed cell (8 atoms, 100 k-points, cell with vacuum, 5 steps): 16 s on 4 vCPUs (AMD EPYC).", "r²SCAN single point, 5 runs: from 26 s (16 atoms, 135 k-points, cell with vacuum) to 70 s (20 atoms, 120 k-points, cell with vacuum) on 16 vCPUs (AMD EPYC), summing to 3.8 min.", "r²SCAN single point, 4 runs: from 28 s (8 atoms, 225 k-points, cell with vacuum) to 93 s (4 atoms, 2,520 k-points) on 4 vCPUs, summing to 3.8 min.", "Together these used 2.9 vCPU-hours.", "These runs were for 5 cuts of its faces together."]}}